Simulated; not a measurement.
{"formula": "CaSb10O10S6", "space_group": "C2/c", "property": "electric field gradients and quadrupole couplings", "method": {"name": "r²SCAN", "program": "dft", "known_error": "In our tests on 74 crystals, 83 quadrupole couplings of various elements lay typically 10% from the measured ones, and within 25% four times in five, though small ones can be far off."}, "notes": ["The gradients are for atoms at rest. Vzz is the tensor's principal value of largest size. A coupling is the size of eQVzz/h, for the isotope's tabulated quadrupole moment Q (Stone, IAEA, INDC(NDS)-0833, 2021). A site's number counts its element's sites in the structure's order.", "Spin–orbit coupling is left out, which can move the gradients at and beside Sb. In our tests it moved some heavy elements' by next to nothing, and Bi's in Bi₂Se₃ by over half.", "The remaining notes are on the crystal's structure and ground state.", "The gap in r²SCAN is typically 20 to 30% too narrow, by our tests."], "caution": "Some of these results are doubtful; see the notes after them.", "structure": {"cell": {"a": 25.599, "b": 5.721, "c": 17.142, "beta": 117.58}, "sites": [["Ca", "4e", 0, 0.0513, 0.25], ["Sb", "8f", 0.0484, 0.4932, 0.9096], ["Sb", "8f", 0.0601, 0.056, 0.0836], ["Sb", "8f", 0.097, 0.3885, 0.7501], ["Sb", "8f", 0.1638, 0.1131, 0.4503], ["Sb", "8f", 0.2261, 0.4095, 0.1324], ["O", "8f", 0.0242, 0.1698, 0.4815], ["O", "8f", 0.0298, 0.3844, 0.1796], ["O", "8f", 0.0438, 0.1439, 0.6637], ["O", "8f", 0.0615, 0.2808, 0.8251], ["O", "8f", 0.0824, 0.2451, 0.3717], ["S", "8f", 0.1723, 0.0722, 0.3119], ["S", "8f", 0.1751, 0.2533, 0.6417], ["S", "8f", 0.2043, 0.4836, 0.9742]], "relaxed_in": "r²SCAN", "starting_structure": "a measured one from the Crystallography Open Database"}, "values": {"sites": {"Ca": {"Vzz_1e21_V_per_m2": 1.97, "asymmetry": 0.68, "isotope": "43Ca", "quadrupole_coupling_size_MHz": 1.94, "highest_NQR_line_MHz": 0.395}, "Sb1": {"Vzz_1e21_V_per_m2": -38.8, "asymmetry": 0.14, "Vzz_axis": "at 46° to its shortest bond (to O)", "isotope": "121Sb", "quadrupole_coupling_size_MHz": 509, "highest_NQR_line_MHz": 152}, "Sb2": {"Vzz_1e21_V_per_m2": -38.9, "asymmetry": 0.44, "Vzz_axis": "at 56° to its shortest bond (to O)", "isotope": "121Sb", "quadrupole_coupling_size_MHz": 510, "highest_NQR_line_MHz": 148}, "Sb3": {"Vzz_1e21_V_per_m2": -35.6, "asymmetry": 0.28, "Vzz_axis": "at 46° to its shortest bond (to O)", "isotope": "121Sb", "quadrupole_coupling_size_MHz": 468, "highest_NQR_line_MHz": 138}, "Sb4": {"Vzz_1e21_V_per_m2": -27.7, "asymmetry": 0.43, "Vzz_axis": "at 61° to its shortest bond (to O)", "isotope": "121Sb", "quadrupole_coupling_size_MHz": 364, "highest_NQR_line_MHz": 106}, "Sb5": {"Vzz_1e21_V_per_m2": -30.3, "asymmetry": 0.5, "Vzz_axis": "at 35° to its shortest bond (to S)", "isotope": "121Sb", "quadrupole_coupling_size_MHz": 397, "highest_NQR_line_MHz": 114}, "O1": {"Vzz_1e21_V_per_m2": -7.77, "asymmetry": 0.95, "isotope": "17O", "quadrupole_coupling_size_MHz": 4.81, "highest_NQR_line_MHz": 1.28}, "O2": {"Vzz_1e21_V_per_m2": 7.82, "asymmetry": 0.66, "isotope": "17O", "quadrupole_coupling_size_MHz": 4.84, "highest_NQR_line_MHz": 1.36}, "O3": {"Vzz_1e21_V_per_m2": 8.42, "asymmetry": 0.7, "isotope": "17O", "quadrupole_coupling_size_MHz": 5.21, "highest_NQR_line_MHz": 1.45}, "O4": {"Vzz_1e21_V_per_m2": 8.71, "asymmetry": 0.66, "isotope": "17O", "quadrupole_coupling_size_MHz": 5.39, "highest_NQR_line_MHz": 1.51}, "O5": {"Vzz_1e21_V_per_m2": 8.71, "asymmetry": 0.99, "isotope": "17O", "quadrupole_coupling_size_MHz": 5.39, "highest_NQR_line_MHz": 1.43}, "S1": {"Vzz_1e21_V_per_m2": -11.7, "asymmetry": 0.57, "isotope": "33S", "quadrupole_coupling_size_MHz": 19.6, "highest_NQR_line_MHz": 10.3}, "S2": {"Vzz_1e21_V_per_m2": 13.3, "asymmetry": 0.25, "isotope": "33S", "quadrupole_coupling_size_MHz": 22.4, "highest_NQR_line_MHz": 11.3}, "S3": {"Vzz_1e21_V_per_m2": -10.7, "asymmetry": 0.71, "isotope": "33S", "quadrupole_coupling_size_MHz": 18.0, "highest_NQR_line_MHz": 9.71}}}, "ground_state": {"method": "r²SCAN", "program": "dft", "energy_above_hull_meV_per_atom": 0, "magnetic_order": "none"}, "notes_on_the_results": {"notes": ["By Löwdin's projections, Sb1's p orbital along the axis of Vzz holds 0.88 electrons, and the two across it 0.52 each on average; Sb2's p orbital along the axis of Vzz holds 0.87 electrons, and the two across it 0.54 each on average; Sb3's p orbital along the axis of Vzz holds 0.83 electrons, and the two across it 0.54 each on average. These counts move charge from anions to cations, so they compare only between sites with like neighbours, and to about 0.03 electron. In our tests such counts followed large changes of a gradient, but not always those of about 10%.", "Where the asymmetry is near 1, Vzz's sign and axis say little."]}, "run_times": {"this_property": ["r²SCAN single point with electric field gradients (54 atoms, 40 k-points): 39 s on 16 vCPUs (AMD EPYC).", "r²SCAN single point (54 atoms, 40 k-points): 61 s on 16 vCPUs (AMD EPYC).", "Together these used 27 vCPU-minutes."]}}